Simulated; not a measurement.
{"formula": "SrZn2Sb2", "space_group": "Pnma", "property": "electric field gradients and quadrupole couplings", "method": {"name": "r²SCAN+rVV10", "program": "dft", "known_error": "In our tests on 74 crystals, 83 quadrupole couplings of various elements lay typically 10% from the measured ones, and within 25% four times in five, though small ones can be far off."}, "notes": ["The gradients are for atoms at rest. Vzz is the tensor's principal value of largest size. A coupling is the size of eQVzz/h, for the isotope's tabulated quadrupole moment Q (Stone, IAEA, INDC(NDS)-0833, 2021). A site's number counts its element's sites in the structure's order.", "Spin–orbit coupling is left out, which can move the gradients at and beside Sb. In our tests it moved some heavy elements' by next to nothing, and Bi's in Bi₂Se₃ by over half.", "The remaining notes are on the crystal's structure and ground state.", "With spin–orbit coupling a gap in r²SCAN+rVV10 is usually too narrow, so it needn't be nearer the real one than the gap without."], "caution": "Some of these results are doubtful; see the notes after them.", "values": {"sites": {"Sr": {"Vzz_1e21_V_per_m2": 1.96, "asymmetry": 0.76, "isotope": "87Sr", "quadrupole_coupling_size_MHz": 14.5, "highest_NQR_line_MHz": 2.3}, "Zn1": {"Vzz_1e21_V_per_m2": 4.28, "asymmetry": 0.52, "isotope": "67Zn", "quadrupole_coupling_size_MHz": 12.6, "highest_NQR_line_MHz": 3.61}, "Zn2": {"Vzz_1e21_V_per_m2": 0.94, "asymmetry": 0.63, "isotope": "67Zn", "quadrupole_coupling_size_MHz": 2.79, "highest_NQR_line_MHz": 0.784}, "Sb1": {"Vzz_1e21_V_per_m2": 7.75, "asymmetry": 0.75, "Vzz_axis": "along a (towards a neighbouring Zn)", "isotope": "121Sb", "quadrupole_coupling_size_MHz": 102, "highest_NQR_line_MHz": 28.0}, "Sb2": {"Vzz_1e21_V_per_m2": -13.7, "asymmetry": 0.93, "Vzz_axis": "at 74° to its shortest bond (to Zn)", "isotope": "121Sb", "quadrupole_coupling_size_MHz": 180, "highest_NQR_line_MHz": 48.1}}}, "structure": {"cell": {"a": 10.352, "b": 4.383, "c": 11.46}, "sites": [["Sr", "4c", 0.2556, 0.25, 0.1926], ["Zn", "4c", 0.0656, 0.25, 0.889], ["Zn", "4c", 0.0816, 0.25, 0.4574], ["Sb", "4c", 0.3363, 0.25, 0.4787], ["Sb", "4c", 0.4681, 0.25, 0.8256]], "relaxed_in": "r²SCAN+rVV10", "starting_structure": "a guess, made by putting other elements into another crystal's structure, and relaxing or resizing it with learned potentials"}, "ground_state": {"method": "r²SCAN+rVV10", "program": "dft", "energy_above_hull_meV_per_atom": 18, "magnetic_order": "none"}, "notes_on_the_results": {"notes": ["By Löwdin's projections, Sb1's p orbital along the axis of Vzz holds 1.44 electrons, and the two across it 1.47 each on average; Sb2's p orbital along the axis of Vzz holds 1.49 electrons, and the two across it 1.42 each on average. These counts move charge from anions to cations, so they compare only between sites with like neighbours, and to about 0.03 electron. In our tests an imbalance of under 0.2 electron followed the gradient poorly.", "Where the asymmetry is near 1, Vzz's sign and axis say little.", "The remaining notes are on the crystal's structure and ground state.", "The crystal lies 18 meV per atom above another structure of this formula, a measured one (COD 7221361) in space group P-3m1.", "In r²SCAN+rVV10, a gap as narrow as this crystal's is often half the real one, or less."]}, "run_times": {"this_property": ["r²SCAN+rVV10 single point with electric field gradients (20 atoms, 84 k-points): 13 s on 16 vCPUs (AMD EPYC).", "r²SCAN+rVV10 single point (20 atoms, 84 k-points): 15 s on 16 vCPUs (AMD EPYC).", "Together these used 7.5 vCPU-minutes."]}}